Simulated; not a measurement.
{"formula": "C6H5N3O4", "space_group": "P-1", "property": "spin–orbit splittings at the band edges", "method": {"name": "r²SCAN with spin–orbit coupling", "program": "dft", "known_error": "In our tests on 11 semiconductors with no atom heavier than tellurium, r²SCAN's split-off energies were typically 5% under the measured ones (in Carrier and Wei, arXiv:cond-mat/0403409), while its gaps are usually too narrow, and its spin splittings have had only one test against measurement (Sakano et al., arXiv:1205.3005)."}, "notes": ["The bands, and so the gap, were made self-consistent with spin–orbit coupling, with no atom moved.", "The crystal has an inversion, which with time reversal keeps every level twofold, so no band's spins are split.", "Coordinates of k are in the reciprocal axes of the conventional cell.", "The remaining notes are on the crystal's structure and ground state.", "In a crystal of molecules, the gap in r²SCAN+rVV10 was typically 35 to 45% narrower than by G₀W₀ in our tests."], "values": {"r²SCAN_gap_without_the_coupling_eV": 2.47, "r²SCAN_gap_with_the_coupling_eV": 2.47, "valence_top_at": "zone-boundary point k = (0.5, 0.5, 0)", "conduction_bottom_at": "near k = (0.5, 0.33, −0.08)", "valence_spin_splitting_meV": 0, "valence_spin_splitting_coefficient_α_eV_Å": 0, "conduction_spin_splitting_meV": 0, "conduction_spin_splitting_coefficient_α_eV_Å": 0}, "structure": {"cell": {"a": 6.786, "b": 7.683, "c": 13.756, "alpha": 83.5, "beta": 79.36, "gamma": 82.21}, "sites": [["C", "2i", 0.1437, 0.0145, 0.28], ["C", "2i", 0.169, 0.9874, 0.3789], ["C", "2i", 0.1802, 0.8777, 0.2185], ["C", "2i", 0.2288, 0.8194, 0.4184], ["C", "2i", 0.2423, 0.7101, 0.2573], ["C", "2i", 0.2452, 0.3379, 0.7793], ["C", "2i", 0.26, 0.3266, 0.8802], ["C", "2i", 0.2633, 0.6801, 0.3574], ["C", "2i", 0.2832, 0.188, 0.7292], ["C", "2i", 0.3131, 0.1634, 0.9312], ["C", "2i", 0.3415, 0.0282, 0.7801], ["C", "2i", 0.3569, 0.0142, 0.8801], ["H", "2i", 0.1437, 0.5944, 0.8846], ["H", "2i", 0.1427, 0.0972, 0.4241], ["H", "2i", 0.1581, 0.9015, 0.1421], ["H", "2i", 0.2007, 0.4638, 0.7405], ["H", "2i", 0.2709, 0.6015, 0.2107], ["H", "2i", 0.2513, 0.7972, 0.4946], ["H", "2i", 0.2716, 0.1949, 0.6515], ["H", "2i", 0.3158, 0.1538, 1.0097], ["H", "2i", 0.3862, 0.4173, 0.3384], ["H", "2i", 0.395, 0.8862, 0.918], ["O", "2i", 0.009, 0.204, 0.1613], ["O", "2i", 0.0743, 0.3149, 0.2883], ["O", "2i", 0.184, 0.5143, 0.5482], ["O", "2i", 0.1984, 0.6804, 0.0279], ["O", "2i", 0.3166, 0.8753, 0.6495], ["O", "2i", 0.3242, 0.2661, 0.4899], ["O", "2i", 0.3384, 0.4132, 0.0619], ["O", "2i", 0.4767, 0.7389, 0.7639], ["N", "2i", 0.0729, 0.1894, 0.2413], ["N", "2i", 0.2088, 0.4858, 0.9228], ["N", "2i", 0.2527, 0.5265, 0.0092], ["N", "2i", 0.2746, 0.4263, 0.4815], ["N", "2i", 0.3318, 0.5076, 0.3891], ["N", "2i", 0.3807, 0.8715, 0.7273]], "relaxed_in": "r²SCAN+rVV10", "starting_structure": "a measured one from the Crystallography Open Database"}, "ground_state": {"method": "r²SCAN+rVV10", "program": "dft", "energy_above_hull_meV_per_atom": 564, "magnetic_order": "none"}, "notes_on_the_results": {"notes": ["Without the coupling, neither edge is a threefold level that lies clear of the other bands, so no split-off energy is given."]}, "run_times": {"this_property": ["r²SCAN single point (72 atoms, 18 k-points): 39 s on 4 vCPUs (Intel Xeon Platinum 8488C).", "r²SCAN single point (72 atoms, 72 k-points): 34 s on 16 vCPUs (AMD EPYC).", "r²SCAN single point with band energies (72 atoms, 18 k-points, bands at 94 k-points): 3 s on one H100 GPU.", "r²SCAN single point with band energies (72 atoms, 18 k-points, bands at 8 k-points): 85 s on 4 vCPUs (AMD EPYC 7R32).", "r²SCAN+SOC single point with band energies (72 atoms, 18 k-points, with a search for the band edges over many further k-points): 65 s on 16 vCPUs (Intel Xeon).", "Together these used 35 vCPU-minutes and 3 s of an H100."]}}